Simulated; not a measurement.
{"formula": "Na4Y3InSe8", "space_group": "R-3m", "property": "orbital make-up of the electronic states", "method": {"name": "r²SCAN+rVV10, with Löwdin's projections of the states", "program": "our DFT code", "known_error": "In our tests on 61 crystals, our DFT code and VASP agreed within 0.05 eV on a centre and 1 point on a share nine times in ten, but another choice of orbitals often changes a share by 10 to 60% of itself, and typically moves a centre by 0.1 eV, or by 0.3 for an early metal's d and 0.7 for a metal's p."}, "notes": ["Our DFT code projects the states on free atoms' orbitals, made orthogonal by Löwdin's method, and our own script averages over energy, so counts and shares are approximate.", "A shell's centre is the mean energy of the middle 80% of its filled states, over all its element's atoms, and its marks are the means around their 10% and 90% points. Its count includes its share of the bonds, so a formally empty shell has one too.", "Energies are from the valence-band top, and states are counted down to −17 eV. A shell may have gaps between its marks, so its centre is a mean and needn't be a level. Weight in a distant band can pull a mark far out, and the centre too.", "The shares of the highest filled and the lowest empty state are means over any states that are degenerate with them. Those within 0.3 eV can differ, since a flatter band nearby can outweigh that state.", "The rest of the states lies in shells that aren't named, such as most elements' outer s, or in no orbital, as between the atoms. Most metals' empty p shells aren't projected on, so their neighbours' counts and shares take in part of that weight.", "The d shell of Y is wide enough to take in part of the neighbours' states, so its weight in the filled states can be too high.", "These states are calculated without spin–orbit coupling, which would split In 5p and Se 4p."], "caution": "The crystal's structure or ground state is in some doubt; see the notes after the results.", "structure": {"cell": {"a": 8.16, "c": 20.677}, "sites": [["Na", "3a", 0, 0, 0], ["Na", "9e", 0.5, 0, 0], ["Y", "9d", 0.5, 0, 0.5], ["In", "3b", 0, 0, 0.5], ["Se", "6c", 0, 0, 0.2443], ["Se", "18h", 0.1632, 0.8368, 0.5771]], "relaxed_in": "r²SCAN+rVV10", "starting_structure": "a calculated one from the Alexandria database"}, "values": {"filled_shells": {"Y 4d": {"electrons_per_atom": 1.7, "centre_eV": null, "lower_mark_eV": null, "upper_mark_eV": -1.1}, "In 5s": {"electrons_per_atom": 1.0, "centre_eV": -5.44, "lower_mark_eV": -11.2, "upper_mark_eV": -4.5}, "In 5p": {"electrons_per_atom": 1.6, "centre_eV": null, "lower_mark_eV": null, "upper_mark_eV": -1.7}, "Se 4p": {"electrons_per_atom": 4.9, "centre_eV": -1.64, "lower_mark_eV": -3.0, "upper_mark_eV": -0.5}}, "shares_within_0.3_eV_of_the_valence_band_top_percent": {"Se 4p": 96, "Y 4d": 2, "the rest": 2}, "shares_within_0.3_eV_of_the_conduction_band_bottom_percent": {"In 5s": 43, "Y 4d": 23, "Se 4p": 17, "the rest": 16}, "shares_of_the_highest_filled_state_percent": {"Se 4p": 98, "the rest": 1}, "shares_of_the_lowest_empty_state_percent": {"In 5s": 45, "Y 4d": 22, "Se 4p": 12, "the rest": 21}}, "ground_state": {"method": "r²SCAN+rVV10", "program": "our DFT code", "energy_above_hull_meV_per_atom": 18, "magnetic_order": "none"}, "notes_on_the_results": {"notes": ["Part of Y 4d lies far down, among the s bands, which pull its lower mark down to −10.9 eV, and can pull its centre too, which comes out at −2.78 eV, so neither is given as a value.", "Part of In 5p lies far down, among the s bands, which pull its lower mark down to −11.9 eV, and can pull its centre too, which comes out at −5.26 eV, so neither is given as a value.", "The remaining notes are on the crystal's structure and ground state.", "At its size, the gap in r²SCAN+rVV10 is typically 20 to 40% too narrow, by our tests, and can be under half the real one."]}, "run_times": {"this_property": ["Our DFT code, r²SCAN+rVV10 single point with density of states (16 atoms, 5×5×5 k-mesh, 9×9×9 k-mesh for the density of states): 51 s on 16 vCPUs (Intel Xeon)."]}}